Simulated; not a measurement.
{"formula": "PdAu3In", "space_group": "Cmcm", "property": "optical response and colour of a metal", "method": {"name": "r²SCAN", "program": "dft", "known_error": "In our tests on 21 metals, its reflectance near 633 nm missed the measured one by 4 percentage points in the median, but by 19 to 28 in copper, TiN and AuAl₂, and in an earlier test by 38 in VN."}, "notes": ["The spectrum is that of independent particles, without local fields or spin–orbit coupling. The free electrons' damping isn't calculated, but taken as 0.1 eV. The transitions between bands are smeared by 0.1 eV, and their lifetimes, which would smooth peaks and dips, are left out.", "A reflectance is a flat surface's at normal incidence, and the colour is that of its mirror reflection in daylight. They and ε are means over polarisations. The film is free-standing and has that mean ε, and the sunlight is AM1.5G. The sphere is far smaller than the wavelength, and a value for a range is a mean over photon energy.", "r²SCAN puts the filled d bands of Au too high, so any transitions from them begin too low, in a true metal by some tenths of an eV.", "The lowest plasmon is taken as the first energy at which ε₁ rises through zero with an ε₂ under 2, or under 5 if that zero is sharp."], "structure": {"cell": {"a": 4.116, "b": 21.665, "c": 3.929}, "sites": [["Pd", "4c", 0, 0.1471, 0.25], ["Au", "4c", 0, 0.5527, 0.25], ["Au", "4c", 0, 0.751, 0.25], ["Au", "4c", 0, 0.9515, 0.25], ["In", "4c", 0, 0.3483, 0.25]], "relaxed_in": "r²SCAN", "starting_structure": "a calculated one from the Alexandria database"}, "values": {"unscreened_plasma_energy_of_free_electrons_eV": 6.77, "least_unscreened_plasma_energy_over_polarisations_eV": 5.6, "polarisation_of_plasmon_and_onset": "along a", "lowest_plasmon_eV": null, "interband_onset_eV": null, "reflectance_percent": {"450 nm": 51, "550 nm": 54, "633 nm": 69, "650 nm": 72}, "permittivity_at_633_nm": {"ε1": -10, "ε2": 9.5}, "interband_ε2": {"0.5 eV": 40, "0.75 eV": 24, "1 eV": 24, "1.25 eV": 24, "1.5 eV": 16, "2 eV": 8.8, "3 eV": 9.6, "5 eV": 5.5}, "plasmonic_quality_−ε1/ε2_at_633_nm": 1.1, "colour_CIELAB": {"L*": 80, "a*": 8, "b*": 6, "C*": 10}, "sunlight_absorbed_by_an_opaque_piece_percent": 29, "daylight_through_a_10_nm_film_percent": 38, "width_of_hyperbolic_range_eV": 0.0, "absorption_of_a_small_sphere_in_water_um2_per_um3": {"400 to 700 nm": 24, "700 to 1350 nm": 3.2}, "mean_interband_ε2_from_800_to_2500_nm": 24}, "ground_state": {"method": "r²SCAN", "program": "dft", "energy_above_hull_meV_per_atom": 0, "magnetic_order": "none"}, "notes_on_the_results": {"notes": ["The free electrons' plasma energy is 6.77 eV (7.5 along a, 5.6 along b and 7.0 along c). The plasmon is given for light polarised along a, where the crystal conducts best. That polarisation's ε₁ first rises through zero at 5.12 eV, but with an ε₂ of 5.1 that is too damped to count as a plasmon. That polarisation has no plasmon up to 24 eV.", "For light polarised along a, the ε₂ of the transitions between bands is already over 1 at 0.3 eV, the lowest energy that is looked at, so no onset is given.", "At 633 nm, depending on the polarisation, it reflects 71% along a, 66% along b and 71% along c, a contrast of 5 points.", "The absorption of a small sphere of it in water has no strong, clear peak between 0.5 and 5 eV, but rises to 71 μm² per μm³ by 5 eV. The sphere's plasmon needs ε₁ near −3.5 and a small ε₂.", "From 5.68 eV to 6.42 eV, ε₁ is negative for one polarisation and positive for another, and that is the widest of several such stretches. But to count as hyperbolic it has to be larger in size than ε₂ in both, and no such range is 0.05 eV wide. Within that stretch it comes nearest at 5.96 eV, where ε is −0.16 + 5.1i along a, 0.17 + 5.3i along b and 0.08 + 5.0i along c."]}, "run_times": {"this_property": ["r²SCAN single point with independent-particle optics (10 atoms, 336 k-points, 84-point k-mesh for the optics, 154 bands, k·p interpolation between the k-points): 2.4 min on 4 vCPUs (AMD EPYC)."]}}